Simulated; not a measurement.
{"material": "NiSi", "structure_type": "MnP type", "space_group": "Pnma (62)", "method": "Plane-wave PAW DFT, on a perfect, fully ordered crystal. r²SCAN, PBEsol and RPBE each relaxed it at 0 K within its space group, and searched its primitive cell for a lower electronic or magnetic state. Each keeps its own lattice. The main method is r²SCAN, whose lattice and moments any further method takes, with no such search. Spin–orbit coupling is left out unless it's named. Each film or square line is a flawless single crystal at 295 K, with the bulk's bands, and with walls that are assumed to scatter every electron diffusely. Grain boundaries, liners, surface states and confinement are left out, so the narrowest widths only show that model's limit. It's solved in the relaxation-time approximation, in which each state takes the transport time of the nearest patch of the Fermi surface in the bulk's full Boltzmann solution for scattering by phonons. A mean is over 192 evenly spread orientations, as for long grains in series.", "lab_check": "This model passed its lab check on elemental metals' films. With diffuse faces the main method differed from 16 measured rises in resistivity of thin single-crystal films, of 6 elemental metals and nearly all from one laboratory, by 39% on average (12 too low), where our limit for passing is 50%, and gave about half of the one magnet's. It differed from 12 less certain values by a factor of 1.5 on average. An earlier study of this model missed a stricter limit on more films. Lines are unchecked. No compound has a firm check.", "conventional_cell_by_method": {"r²SCAN": {"a_A": 5.111, "b_A": 3.3447, "c_A": 5.5689}, "PBEsol": {"a_A": 5.1007, "b_A": 3.3578, "c_A": 5.5126}, "RPBE": {"a_A": 5.2142, "b_A": 3.3772, "c_A": 5.6696}}, "primitive_cell_in_r²SCAN": {"vectors_A": [[5.111, 0.0, 0.0], [0.0, 3.3447, 0.0], [0.0, 0.0, 5.5689]], "fractional_sites": [["Ni", 0.0077, 0.25, 0.6889], ["Ni", 0.4923, 0.75, 0.1889], ["Ni", 0.9923, 0.75, 0.3111], ["Ni", 0.5077, 0.25, 0.8111], ["Si", 0.1788, 0.25, 0.0834], ["Si", 0.3212, 0.75, 0.5834], ["Si", 0.8212, 0.75, 0.9166], ["Si", 0.6788, 0.25, 0.4166]]}, "largest_difference_from_a_fuller_solution_on_the_Cartesian_axes_at_5_to_20_nm_percent": {"r²SCAN": 2.9, "PBEsol": 3.0, "RPBE": 2.9}, "widths_nm": [2, 3, 4, 5, 7, 10, 15, 20, 30, 50], "mean_resistivity_uohm_cm": {"r²SCAN": {"bulk": 9.15, "film": [36.2, 28.1, 23.8, 21.1, 17.9, 15.4, 13.3, 12.2, 11.1, 10.3], "line": [72.0, 51.3, 40.9, 34.5, 27.2, 21.7, 17.4, 15.2, 13.1, 11.4]}, "PBEsol": {"bulk": 8.65, "film": [35.6, 27.6, 23.3, 20.6, 17.4, 14.9, 12.8, 11.7, 10.6, 9.79], "line": [71.6, 50.9, 40.4, 34.1, 26.8, 21.3, 16.9, 14.8, 12.6, 10.9]}, "RPBE": {"bulk": 10.3, "film": [38.1, 29.7, 25.3, 22.5, 19.2, 16.5, 14.4, 13.3, 12.3, 11.4], "line": [73.8, 52.9, 42.3, 35.9, 28.5, 22.9, 18.5, 16.4, 14.2, 12.5]}}, "least_and_most_of_the_orientations_tried_in_r²SCAN_uohm_cm": {"film": {"5 nm": [13.7, 26.2], "10 nm": [11.5, 18.0], "20 nm": [10.1, 13.6]}, "line": {"5 nm": [20.7, 40.6], "10 nm": [15.2, 24.6], "20 nm": [12.1, 16.5]}}, "by_top_face_in_r²SCAN_uohm_cm": {"(001), with the current along [010]": {"film": {"5 nm": 20.1, "10 nm": 15.0, "20 nm": 12.1}, "line": {"5 nm": 34.0, "10 nm": 21.8, "20 nm": 15.4}}, "(001), with the current at right angles to [010]": {"film": {"5 nm": 13.7, "10 nm": 11.5, "20 nm": 10.1}, "line": {"5 nm": 20.7, "10 nm": 15.2, "20 nm": 12.1}}, "(100), with the current along [010]": {"film": {"5 nm": 22.7, "10 nm": 16.3, "20 nm": 12.7}, "line": {"5 nm": 34.1, "10 nm": 21.8, "20 nm": 15.4}}, "(100), with the current at right angles to [010]": {"film": {"5 nm": 16.6, "10 nm": 13.5, "20 nm": 11.7}, "line": {"5 nm": 25.7, "10 nm": 18.3, "20 nm": 14.1}}, "(010), with the current along [100]": {"film": {"5 nm": 16.6, "10 nm": 13.1, "20 nm": 10.9}, "line": {"5 nm": 20.7, "10 nm": 15.2, "20 nm": 12.1}}, "(010), with the current at right angles to [100]": {"film": {"5 nm": 19.9, "10 nm": 15.2, "20 nm": 12.5}, "line": {"5 nm": 25.7, "10 nm": 18.3, "20 nm": 14.1}}, "(110), with the current along [001]": {"film": {"5 nm": 18.5, "10 nm": 14.4, "20 nm": 12.1}, "line": {"5 nm": 26.0, "10 nm": 18.4, "20 nm": 14.2}}, "(110), with the current at right angles to [001]": {"film": {"5 nm": 20.5, "10 nm": 14.7, "20 nm": 11.6}, "line": {"5 nm": 30.4, "10 nm": 19.2, "20 nm": 13.7}}, "(101), with the current along [010]": {"film": {"5 nm": 20.8, "10 nm": 15.4, "20 nm": 12.3}, "line": {"5 nm": 34.0, "10 nm": 21.8, "20 nm": 15.4}}, "(101), with the current at right angles to [010]": {"film": {"5 nm": 23.9, "10 nm": 17.0, "20 nm": 13.1}, "line": {"5 nm": 40.0, "10 nm": 24.2, "20 nm": 16.2}}, "(011), with the current along [100]": {"film": {"5 nm": 15.9, "10 nm": 12.6, "20 nm": 10.7}, "line": {"5 nm": 20.9, "10 nm": 15.3, "20 nm": 12.2}}, "(011), with the current at right angles to [100]": {"film": {"5 nm": 26.0, "10 nm": 18.0, "20 nm": 13.6}, "line": {"5 nm": 38.2, "10 nm": 23.6, "20 nm": 16.2}}, "(111), with the current along [1-10]": {"film": {"5 nm": 20.8, "10 nm": 14.7, "20 nm": 11.6}, "line": {"5 nm": 30.8, "10 nm": 19.5, "20 nm": 13.8}}, "(111), with the current at right angles to [1-10]": {"film": {"5 nm": 26.1, "10 nm": 17.9, "20 nm": 13.5}, "line": {"5 nm": 37.6, "10 nm": 23.2, "20 nm": 16.0}}}, "mean_resistivity_of_a_10_nm_line": {"range_across_methods_as_percent_of_their_mean": 7.5, "over_copper's_in_the_same_functional": {"r²SCAN": 2.67, "PBEsol": 2.65, "RPBE": 2.64}}, "mean_resistivity_of_a_5_nm_line": {"range_across_methods_as_percent_of_their_mean": 5.1, "over_copper's_in_the_same_functional": {"r²SCAN": 2.38, "PBEsol": 2.38, "RPBE": 2.32}}, "run_times": ["r²SCAN relaxation of the crystal, with a search for lower electronic states, in the DFT code (8 atoms): 132 s on 16 vCPUs (AMD EPYC).", "PBEsol relaxation of the crystal, with a search for lower electronic states, in the DFT code (8 atoms): 44 s on 32 vCPUs (AMD EPYC).", "RPBE relaxation of the crystal, with a search for lower electronic states, in the DFT code (8 atoms): 56 s on 32 vCPUs (AMD EPYC).", "r²SCAN phonons and phonon-limited resistivity, in the DFT code (8 atoms): 1,730 s on 32 vCPUs (AMD EPYC).", "PBEsol phonons and phonon-limited resistivity, in the DFT code (8 atoms): 684 s on 32 vCPUs (AMD EPYC).", "RPBE phonons and phonon-limited resistivity, in the DFT code (8 atoms): 666 s on 32 vCPUs (AMD EPYC)."]}